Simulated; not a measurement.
{"formula": "Au2(SeO3)2(SeO4)", "space_group": "Cmc2_1", "property": "point defect", "of": {"defect": "Cl on O's site", "site": ["O", "4a", 0, 0.2897, 0.8111]}, "method": {"name": "HSE06 supercell at one k-point, with the atoms held where r²SCAN+rVV10 left them after a search in PBEsol, and corrected for its size", "program": "VASP 6.6.1, with our DFT code for the band gap and the permittivities, and pydefect 0.10.1 for the correction", "known_error": "Twenty donors' levels were 0.13 eV from measured ones on average, but the eight deeper than 0.1 eV were 0.3 off and the worst 1.2."}, "notes": ["Only the nearest neighbours are listed, so longer bonds may be left out.", "The remaining notes are on the crystal's structure and ground state.", "In our tests on compounds of Rh, Ir, Pd, Pt or Au with oxygen or a halogen, the gap in r²SCAN+rVV10 was typically 30 to 50% narrower than HSE06's, which may itself be too wide."], "caution": "Some of these results are doubtful; see the notes after them.", "structure": {"cell": {"a": 16.738, "b": 6.293, "c": 8.269}, "sites": [["Au", "8b", 0.1597, 0.0324, 0], ["Se", "4a", 0, 0.1351, 0.6558], ["Se", "8b", 0.1605, 0.4587, 0.3785], ["O", "4a", 0, 0.2349, 0.476], ["O", "4a", 0, 0.2897, 0.8111], ["O", "8b", 0.0793, 0.0362, 0.1783], ["O", "8b", 0.1533, 0.3461, 0.0219], ["O", "8b", 0.1698, 0.2776, 0.535], ["O", "8b", 0.2402, 0.0287, 0.8212]], "relaxed_in": "r²SCAN+rVV10", "starting_structure": "a measured one from the Crystallography Open Database"}, "values": {"host_band_gap_eV": 2.67, "stable_charges": null, "transition_levels": [{"charges": "+1/0", "above_valence_band_eV": null, "below_conduction_band_eV": null}, {"charges": "0/-1", "above_valence_band_eV": null, "below_conduction_band_eV": null}]}, "ground_state": {"method": "r²SCAN+rVV10", "program": "our DFT code", "energy_above_hull_meV_per_atom": 8, "magnetic_order": "none"}, "notes_on_the_results": {"notes": ["Charges from +1 to −1 were calculated, in a supercell of 90 atoms whose images lie 10.4 Å apart. There, at one mean-value k-point, away from Γ, VASP relaxed 13 defect structures with PBEsol, and then, with r²SCAN+rVV10, the best at each charge that the defect held. A relaxation stops, often at its first step in the second functional, once it is predicted to gain under 4 meV more in the first or 8 meV in the second, and that gain is counted. One that runs out of steps may have up to 50 meV left. The size correction (after Kumagai and Oba) uses a static permittivity of 4.3 to 8.4 by axis. Of three sites it is on the one that is lowest at a charge of +1, by 0.51 and 0.69 eV in PBEsol. Its other charges were started only there, and on another site its levels may differ. Of the six sites that O has, only three were calculated.", "VASP then ran HSE06 on four of the defect's structures and on the perfect cell, with the atoms held. Those are the states that were stable in r²SCAN or might become so, and the hybrid hasn't tested any other charge. The valence-band top is the perfect cell's highest level, moved by r²SCAN's step from its k-point to the true top, and the gap of 2.7 eV is HSE06's by our DFT code. These values leave out spin–orbit coupling, which widens the ground state's gap by 0.08 eV.", "As the Fermi level rises through the gap, the defect's charge seems to go from +1 to 0, then −1. (+1/0) isn't settled: at a charge of 0, the study in r²SCAN, with self-interaction taken out, traps its electron, and the hybrid binds it less than that study does, and by under 0.6 eV if at all, on a structure from that study. Whatever that state's energy, the charges +1 and −1 cross 2.48 eV above the valence-band top and 0.18 eV below the conduction-band bottom, so the donor level is at least that deep. (0/−1) isn't settled: at a charge of 0, the study in r²SCAN, with self-interaction taken out, traps its electron, and the hybrid binds it less than that study does, and by under 0.6 eV if at all, on a structure from that study. The charge of −1 may not be stable at all, since the state at a charge of 0 may lie lower.", "Counting from the valence-band top, the study from r²SCAN+rVV10's energies, in the same gap, has (+1/0) at 1.94 eV; (0/−1) unsettled at 2.58 eV. That study's energy at a charge of 0 isn't plain r²SCAN's, whose self-interaction tends to spread a carrier. The trapped electron's energy is taken from its orbital, as calculated in the same structure without that carrier. Not all of that study's levels are settled.", "At a charge of +1, it has 1 Se at 2.14 Å, where O had 1 Se at 1.61 Å, and lies 0.3 Å off the site. At a charge of −1, it has 3 O at 2.68 to 3.15 Å and 3 Se at 2.72 to 2.82 Å, where O had 1 Se at 1.61 Å and 2 O at 3.12 Å, and lies 1.1 Å off the site.", "With self-interaction taken out, the study in r²SCAN traps an electron 0.73 eV from the conduction-band bottom, at a charge of 0. Methods can differ by half an eV or more on such a carrier, even on one structure.", "These further numbers aren't settled. A state at a charge of 0 isn't counted, since a carrier is bound less than in r²SCAN with its self-interaction taken out. If it is counted, then by HSE06's own states, at +1, 0 and −1, (+1/0) lies 0.33 eV below the conduction-band bottom, and (0/−1) lies 0.04 eV below the conduction-band bottom.", "HSE06 often makes so wide a gap too narrow, by a few tenths of an eV or, in the widest, by over 2 eV, so levels may lie further from one edge or both than is given, and one just inside the true gap may be missed."]}, "run_times": {"this_property": ["Our DFT code, r²SCAN single point (30 atoms, 24 k-points): 29 s on 4 vCPUs (AMD EPYC).", "Our DFT code, r²SCAN single point (30 atoms, 96 k-points): 18 s on 16 vCPUs (AMD EPYC).", "Our DFT code, r²SCAN single point with band energies (30 atoms, 24 k-points, bands at 49 k-points): 26 s on 16 vCPUs (AMD EPYC).", "Our DFT code, r²SCAN single point with band energies, 2 runs (30 atoms): 30 s (24 k-points, bands at 8 k-points) and 31 s (48 k-points, bands at 4 k-points) on 4 vCPUs.", "Our DFT code, HSE06 single point (30 atoms, 48 k-points): 2.3 min on 32 vCPUs (AMD EPYC).", "Our DFT code, r²SCAN DFPT Γ-point phonons, permittivity and Born charges with their ground state (30 atoms, 48 k-points, further k-points of its own for the field's response): 12 s on one H100 GPU.", "pydefect, finite-size charge corrections, 18 runs: 2 to 4 s each on 4 vCPUs, summing to 45 s.", "Its runs, timed or not, include those on the perfect crystal, and the semilocal search for the defect's structures."]}}